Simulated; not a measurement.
{"formula": "ZrRh5Al4", "space_group": "P4/mmm", "property": "plasma frequency and Fermi velocity", "method": {"name": "r²SCAN", "program": "The DFT code and BoltzTraP2 26.3.1", "known_error": "In our tests on 28 metals, its plasma frequencies missed the measured ones by 13% in the median and were mostly too high, most of all in the magnets Fe and FeSn, at 1.7 and 2.6 times the measured."}, "notes": ["BoltzTraP2 interpolated the bands from 366 irreducible k-points. The sums over the Fermi surface are at 300 K, without spin–orbit coupling. The plasma frequency is Drude's, unscreened. All electrons are taken to have one mean free path λ, which isn't calculated. Correlations that make electrons heavier are left out."], "structure": {"cell": {"a": 2.968, "c": 15.953}, "sites": [["Zr", "1a", 0, 0, 0], ["Rh", "1d", 0.5, 0.5, 0.5], ["Rh", "2h", 0.5, 0.5, 0.1236], ["Rh", "2h", 0.5, 0.5, 0.3133], ["Al", "2g", 0, 0, 0.2145], ["Al", "2g", 0, 0, 0.4054]], "relaxed_in": "r²SCAN", "starting_structure": "a calculated one from the Alexandria database"}, "values": {"plasma_frequency_eV": 4.41, "rms_fermi_velocity_1e5_m_per_s": 6.13, "resistivity_times_mean_free_path_1e-16_ohm_m2": 18.0, "lowest_plasma_frequency_eV": 4.14, "highest_plasma_frequency_eV": 4.54, "resistivity_times_mean_free_path_along_best_axis_1e-16_ohm_m2": 16.3, "resistivity_times_mean_free_path_along_worst_axis_1e-16_ohm_m2": 22.6}, "ground_state": {"method": "r²SCAN", "program": "dft", "energy_above_hull_meV_per_atom": 23, "magnetic_order": "none"}, "notes_on_the_results": {"notes": ["The plasma frequency is 4.54 eV in the ab plane and 4.14 along c, with a root mean square of 4.41. On their own k-mesh, these sums have 0.28 states per eV and atom at the Fermi level.", "The resistivity times λ is 16.3 × 10⁻¹⁶ Ω m² in the ab plane and 22.6 along c, with a harmonic mean of 18.0."]}, "run_times": {"this_property": ["r²SCAN single point with band energies (10 atoms, 507 k-points, bands at 63 k-points): 14 s on 4 vCPUs (AMD EPYC).", "r²SCAN single point with band energies, 4 runs (10 atoms, 507 k-points): from 8 s (bands at 156 k-points) to 10 s (bands at 320 k-points) on 16 vCPUs (AMD EPYC), summing to 36 s.", "BoltzTraP2, band interpolation and Boltzmann transport, 3 runs (10 atoms): from 12 s (13 bands, 366 irreducible k-points) to 16 s (12 bands, 156 irreducible k-points) on 4 vCPUs (AMD EPYC), summing to 42 s.", "Together these used 13 vCPU-minutes."]}}